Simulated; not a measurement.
{"formula": "Ni5RhTe12", "space_group": "C2/m", "property": "electric field gradients and quadrupole couplings", "method": {"name": "r²SCAN+rVV10", "program": "our DFT code", "known_error": "In our tests on 74 crystals, 83 quadrupole couplings of various elements lay typically 10% from the measured ones, and within 25% four times in five, though small ones can be far off."}, "notes": ["The gradients are for atoms at rest. Vzz is the tensor's principal value of largest size. A coupling is the size of eQVzz/h, for the isotope's tabulated quadrupole moment Q (Stone, IAEA, INDC(NDS)-0833, 2021). A site's number counts its element's sites in the structure's order.", "Spin–orbit coupling is left out, which can move the gradients at and beside Te. In our tests it moved some heavy elements' by next to nothing, and Bi's in Bi₂Se₃ by over half.", "At Rh, Te1, Te2, Te3 and Te4, a coarser mesh of k-points may change the gradient by up to a quarter, or by 0.04 × 10²¹ V/m² where it is small."], "caution": "Some of these results are doubtful; see the notes after them.", "values": {"sites": {"Ni1": {"Vzz_1e21_V_per_m2": 1.0, "asymmetry": 0.35, "Vzz_axis": "along c", "isotope": "61Ni", "quadrupole_coupling_size_MHz": 3.9, "highest_NQR_line_MHz": 1.99}, "Ni2": {"Vzz_1e21_V_per_m2": 0.93, "asymmetry": 0.31, "Vzz_axis": "at 58° to its shortest bond (to Te)", "isotope": "61Ni", "quadrupole_coupling_size_MHz": 3.63, "highest_NQR_line_MHz": 1.85}, "Ni3": {"Vzz_1e21_V_per_m2": 1.71, "asymmetry": 0.06, "Vzz_axis": "at 59° to its shortest bond (to Te)", "isotope": "61Ni", "quadrupole_coupling_size_MHz": 6.71, "highest_NQR_line_MHz": 3.36}, "Rh": {"Vzz_1e21_V_per_m2": 3.09, "asymmetry": 0.06}, "Te1": {"Vzz_1e21_V_per_m2": 10.7, "asymmetry": 0.69}, "Te2": {"Vzz_1e21_V_per_m2": 8.05, "asymmetry": 0.06}, "Te3": {"Vzz_1e21_V_per_m2": 10.3, "asymmetry": 0.7}, "Te4": {"Vzz_1e21_V_per_m2": 7.44, "asymmetry": 0.04}}}, "structure": {"cell": {"a": 6.643, "b": 11.524, "c": 11.374, "beta": 101.39}, "sites": [["Ni", "2a", 0, 0, 0], ["Ni", "4g", 0, 0.333, 0], ["Ni", "4h", 0, 0.1668, 0.5], ["Rh", "2d", 0, 0.5, 0.5], ["Te", "4i", 0.1166, 0, 0.3816], ["Te", "4i", 0.295, 0, 0.8838], ["Te", "8j", 0.1309, 0.3284, 0.3813], ["Te", "8j", 0.2066, 0.1664, 0.1178]], "relaxed_in": "r²SCAN+rVV10", "starting_structure": "a calculated one from the Alexandria database"}, "ground_state": {"method": "r²SCAN+rVV10", "program": "our DFT code", "energy_above_hull_meV_per_atom": 10, "magnetic_order": "none"}, "notes_on_the_results": {"notes": ["At Ni1, a coarser mesh of k-points changes the gradient by 8%.", "At Ni2, a coarser mesh of k-points changes the gradient by 13%.", "By Löwdin's projections, Ni1's d orbitals hold 8.82 electrons, and dxy + dx²−y² − (dxz + dyz)/2 − dz² is −0.02, with z along the axis of Vzz; Ni2's d orbitals hold 8.82 electrons, and dxy + dx²−y² − (dxz + dyz)/2 − dz² is −0.02, with z along the axis of Vzz; Ni3's d orbitals hold 8.82 electrons, and dxy + dx²−y² − (dxz + dyz)/2 − dz² is 0.00, with z along the axis of Vzz. These counts move charge from anions to cations, so they compare only between sites with like neighbours, and to about 0.03 electron. A positive imbalance makes Vzz more positive, but uneven p orbitals, which aren't counted, often outweigh it.", "The gradient at Ni1, Ni2 and Ni3 is less sure than the known error says. In our repeats of gradients over 0.3 × 10²¹ V/m² that passed our other checks, our DFT code's and VASP's sizes differed by over a quarter at 17 of 48 sites of Ni and 12 of 44 of Ir, against 4% of all others."]}, "run_times": {"this_property": ["Our DFT code, r²SCAN+rVV10 single point with electric field gradients, 2 runs (18 atoms): 33 s (480 k-points) and 81 s (245 k-points) on 16 vCPUs.", "Our DFT code, r²SCAN+rVV10 single point (18 atoms, 245 k-points): 1.7 min on 16 vCPUs (Intel Xeon).", "Together these used 57 vCPU-minutes."]}}